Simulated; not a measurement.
{"material": "amorphous SiO₂/largely crystalline HfO₂ with an oxide layer of 50% Al and 50% Ti, at 3.6×10¹⁴ cations/cm²", "family": "thinner and thicker dipole layers between amorphous silica and largely crystalline hafnia", "design": {"dopant": "Al", "codopant": "Ti", "share": 50, "cations": 4}, "added_cations_1e14_per_cm2": {"Al": 1.81, "Ti": 1.81}, "method": "Learned potentials made this structure. NEP89 quenched the two films, and PET-MAD relaxed them, and then, with every mass set to 25 u, melted the middle of the stack at 5000 K, held it at 3200 K for 4.5 ps, cooled it to 1400 K in 9 ps and then to 100 K, and relaxed it. r²SCAN at 500 eV (PAW, Γ point, dipole correction) then relaxed it for up to 12 steps, towards 0.12 eV/Å. Atoms tagged 0 stayed where the potentials put them, and those tagged 2 moved as one body. The undoped stacks' and crystalline oxides' values were calculated beforehand in the DFT code, with the same PAW files. A threshold shift is the vacuum step of a blank, which is the same stack with a layer of HfO₂, less this stack's. The blank's layer has as many cations as this one. What HSE06 adds to the blank is taken from a blank with eight. No cell was tested for whether bonds still join the silica to the hafnia.", "check_against_measurements": "At this dose the method failed its check. With La, Al and Y, mean shifts from the blank were 0.165 V off, where predicting no shift gives 0.166, though the three came out in the measured order. From the stack with no layer, which wasn't the check's zero, they were 0.05 V off. The measured values were interpolated or scaled from other doses, and the other elements and quantities are unchecked at this one. Measured with Al alone, in other stacks: +40 mV for each 10¹⁴/cm² (Suarez-Segovia et al., IEEE Electron Device Letters), and +0.12 V for 0.56 nm of its oxide (Zheng et al., IEEE Transactions on Electron Devices, 2022). Measured with Ti alone, in other stacks: about +0.25 V for 1 nm of its oxide (Maeng et al., Applied Physics Letters 96, 082905, 2010).", "limits": "There is no silicon channel, gate metal or fixed charge, and the layer was put at the interface by hand. The potentials have no explicit long-range electrostatics. PET-MAD's energies favour large dipoles more than r²SCAN's do, so it probably exaggerates differences between layers. The slab's free faces can set its gap. The melt's height is fixed by an assumed volume for each oxide, which the added thickness mostly repeats.", "note": "This is one small glass. Its step scatters from glass to glass by 0.6 to 1.2 V, depending on the layer, so only the mean of many is a prediction. A state's shares are as the DFT code divides it among the atoms, and another division would give other shares.", "zero_of_the_shifts": "The blank only adds HfO₂ to HfO₂, which should shift nothing, yet its vacuum step lies 0.21 ± 0.05 V from that of the stack with no layer, for an unknown cause. So the zero of these shifts is unsure by about that much, and those from the blank were mostly more negative than the measured ones.", "threshold_shift_of_all_cells_V": {"mean": 0.027, "standard_error": 0.071, "cells": 127, "mean_from_the_stack_with_no_layer": 0.244}, "r2SCAN": {"vacuum_step_hafnia_less_silica_eV": -1.577, "slab_gap_eV": 3.747, "highest_filled_state_shares": {"O": 0.95, "Si": 0.01, "Hf": 0.04, "Al": 0.0, "Ti": 0.0}, "lowest_empty_state_shares": {"O": 0.2, "Si": 0.02, "Hf": 0.01, "Al": 0.0, "Ti": 0.77}, "threshold_shift_V": 0.388, "largest_force_left_eV_per_angstrom": 0.061, "dopants": {"Al": {"effective_coordination_number": 4.33, "oxygen_bond_angstrom": 1.807, "share_of_its_oxygens_on_Si": 0.11, "share_of_its_oxygens_on_Hf": 0.78}, "Ti": {"effective_coordination_number": 4.11, "oxygen_bond_angstrom": 1.876, "share_of_its_oxygens_on_Si": 0.5, "share_of_its_oxygens_on_Hf": 0.5}}, "Si_O_Si_bridges": 44, "oxygens_on_one_Si": 10, "O_O_bonds": 0}, "structure_from_the_learned_potentials": {"cell_angstrom": [10.5, 10.5, 28.0], "elements": "O O Si O O O O O O O Si O O O Si Si O O Si Si O O Si Si O O Si O Si Si O Si Si Si Si Si O Si Si O Si O Si O O O O O Si O O O O O O Si O O O O O O O Si O O Si O O O O O O Hf Hf Hf O O O Hf O O O O O Hf O O O Hf Hf Hf O O O Hf O O O O O Hf O O O O O O O Hf O O O O Hf O Hf O O Hf Hf O O O Hf O O O O O Hf O Hf Hf Hf Hf O Hf O O O Hf O Hf Al Al O O O Ti Ti O O O O", "tags": "10100010110100101111011010000011100011111111101011110000100000100001011122112221211122111112122221211212212122121111121221112222222111121112222111111111111", "positions_angstrom": [[8.454, 8.795, 10.173], [10.096, 2.97, 6.26], [0.983, 9.875, 11.452], [10.276, 7.886, 8.384], [8.275, 9.634, 7.74], [0.673, 5.413, 7.502], [8.463, 4.956, 10.531], [6.567, 9.819, 5.595], [1.102, 6.261, 9.962], [0.871, 2.87, 13.709], [7.968, 6.648, 6.609], [6.502, 0.47, 14.562], [10.433, 0.871, 7.805], [6.603, 4.826, 8.601], [6.286, 7.303, 12.028], [10.237, 1.318, 6.25], [6.72, 4.088, 14.206], [9.975, 2.195, 17.208], [7.774, 1.672, 12.007], [2.284, 5.513, 10.822], [8.426, 7.992, 5.754], [3.23, 2.389, 11.508], [8.774, 3.503, 17.444], [3.906, 7.888, 8.159], [3.41, 6.651, 11.065], [9.047, 0.356, 5.626], [1.273, 0.52, 8.636], [5.052, 3.951, 6.78], [8.095, 9.594, 6.127], [8.754, 8.41, 8.692], [6.043, 4.225, 11.04], [3.669, 8.233, 11.135], [3.123, 2.729, 9.911], [2.573, 0.771, 6.096], [4.541, 2.48, 7.231], [5.128, 10.182, 6.261], [2.388, 9.074, 11.753], [0.069, 2.218, 12.466], [8.536, 9.17, 11.718], [7.635, 8.09, 12.526], [6.903, 5.239, 10.122], [3.637, 6.584, 14.48], [6.031, 4.108, 12.663], [2.811, 4.326, 9.858], [2.021, 5.017, 12.345], [2.347, 10.496, 7.532], [6.423, 2.35, 12.609], [4.578, 6.407, 8.011], [9.204, 3.539, 10.211], [10.481, 3.232, 11.181], [6.515, 6.766, 10.509], [8.156, 2.326, 10.551], [7.896, 7.128, 8.178], [5.435, 1.147, 6.942], [3.135, 2.264, 6.435], [9.962, 4.317, 7.223], [7.759, 0.072, 11.884], [4.354, 2.448, 8.837], [2.32, 7.533, 7.921], [6.473, 6.124, 6.252], [8.878, 5.3, 6.499], [1.109, 0.936, 5.415], [4.003, 8.654, 9.602], [0.96, 6.769, 8.396], [9.624, 3.639, 8.669], [4.681, 8.892, 7.146], [5.628, 5.337, 7.403], [1.873, 1.86, 9.323], [3.78, 10.468, 5.336], [10.137, 9.149, 12.055], [9.052, 1.982, 12.985], [0.904, 9.996, 9.833], [5.821, 5.704, 20.653], [7.075, 2.202, 22.234], [1.042, 2.354, 18.536], [6.074, 2.202, 18.389], [8.544, 5.707, 20.839], [5.821, 2.203, 20.652], [5.783, 0.454, 22.609], [6.242, 9.24, 15.422], [5.782, 7.459, 22.609], [2.527, 6.201, 17.669], [4.503, 3.997, 13.289], [2.512, 4.156, 14.95], [0.529, 3.955, 22.601], [9.66, 7.455, 21.127], [0.576, 5.797, 14.55], [10.452, 7.394, 18.856], [5.163, 1.393, 16.764], [3.266, 4.208, 17.148], [8.781, 0.472, 17.425], [7.078, 9.201, 22.234], [7.19, 0.482, 18.83], [3.296, 2.206, 20.848], [5.824, 9.2, 20.651], [9.658, 3.955, 21.126], [0.529, 0.454, 22.601], [9.866, 0.354, 19.085], [8.545, 9.204, 20.84], [4.766, 3.925, 18.815], [4.864, 9.08, 16.915], [4.408, 7.458, 21.139], [2.503, 8.908, 17.486], [8.225, 7.453, 22.657], [2.97, 3.955, 22.661], [7.375, 4.186, 18.252], [5.782, 3.957, 22.609], [4.637, 7.572, 19.055], [8.223, 3.955, 22.653], [1.82, 9.204, 22.234], [4.954, 3.878, 16.033], [0.528, 7.455, 22.601], [7.497, 9.428, 16.872], [10.232, 9.756, 16.834], [6.131, 5.768, 18.582], [2.082, 3.994, 19.107], [3.457, 0.326, 17.483], [0.572, 5.699, 20.645], [1.08, 4.276, 16.941], [1.822, 5.703, 22.233], [7.077, 5.705, 22.234], [7.216, 7.398, 18.689], [6.425, 7.387, 14.952], [2.672, 2.222, 17.19], [9.659, 0.456, 21.128], [3.293, 9.207, 20.848], [2.969, 0.456, 22.663], [3.294, 5.706, 20.847], [0.568, 2.203, 20.646], [8.225, 0.454, 22.656], [4.41, 0.456, 21.14], [4.648, 0.435, 19.03], [0.704, 9.265, 18.442], [6.246, 9.12, 18.613], [5.361, 5.708, 14.915], [4.41, 3.957, 21.137], [5.026, 8.364, 12.056], [5.637, 2.269, 14.842], [9.812, 3.997, 18.845], [0.57, 9.2, 20.646], [8.542, 2.204, 20.84], [1.822, 2.204, 22.233], [2.968, 7.455, 22.662], [0.826, 5.566, 18.568], [3.715, 7.543, 17.512], [2.263, 5.673, 13.983], [6.023, 5.93, 12.855], [0.895, 0.86, 12.105], [9.168, 4.362, 16.113], [0.35, 4.21, 15.237], [2.951, 2.922, 13.305], [7.64, 2.247, 16.98], [3.792, 1.677, 14.249], [1.891, 0.497, 18.771], [4.951, 6.208, 16.965]]}, "structure_after_r2SCAN": {"cell_angstrom": [10.5, 10.5, 28.0], "elements": "O O Si O O O O O O O Si O O O Si Si O O Si Si O O Si Si O O Si O Si Si O Si Si Si Si Si O Si Si O Si O Si O O O O O Si O O O O O O Si O O O O O O O Si O O Si O O O O O O Hf Hf Hf O O O Hf O O O O O Hf O O O Hf Hf Hf O O O Hf O O O O O Hf O O O O O O O Hf O O O O Hf O Hf O O Hf Hf O O O Hf O O O O O Hf O Hf Hf Hf Hf O Hf O O O Hf O Hf Al Al O O O Ti Ti O O O O", "tags": "10100010110100101111011010000011100011111111101011110000100000100001011122112221211122111112122221211212212122121111121221112222222111121112222111111111111", "positions_angstrom": [[8.468, 8.772, 10.179], [10.096, 2.97, 6.26], [1.006, 9.858, 11.443], [10.276, 7.886, 8.384], [8.275, 9.634, 7.74], [0.673, 5.413, 7.502], [8.487, 4.954, 10.534], [6.567, 9.819, 5.595], [1.107, 6.264, 9.963], [0.937, 2.859, 13.684], [7.968, 6.648, 6.609], [6.639, 0.409, 14.512], [10.433, 0.871, 7.805], [6.603, 4.826, 8.601], [6.312, 7.29, 12.001], [10.237, 1.318, 6.25], [6.826, 4.045, 14.126], [10.118, 2.153, 17.142], [7.826, 1.65, 11.982], [2.302, 5.524, 10.805], [8.426, 7.992, 5.754], [3.258, 2.383, 11.491], [8.92, 3.456, 17.376], [3.906, 7.888, 8.159], [3.442, 6.658, 11.013], [9.047, 0.356, 5.626], [1.273, 0.52, 8.636], [5.052, 3.951, 6.78], [8.095, 9.594, 6.127], [8.754, 8.41, 8.692], [6.074, 4.208, 11.009], [3.698, 8.237, 11.118], [3.122, 2.731, 9.899], [2.573, 0.771, 6.096], [4.541, 2.48, 7.231], [5.128, 10.182, 6.261], [2.419, 9.074, 11.745], [0.108, 2.215, 12.454], [8.578, 9.144, 11.718], [7.648, 8.087, 12.532], [6.933, 5.239, 10.11], [3.771, 6.563, 14.488], [6.086, 4.068, 12.62], [2.812, 4.325, 9.846], [2.072, 5.044, 12.332], [2.347, 10.496, 7.532], [6.451, 2.302, 12.553], [4.578, 6.407, 8.011], [9.233, 3.54, 10.213], [10.515, 3.246, 11.182], [6.543, 6.766, 10.484], [8.205, 2.309, 10.534], [7.896, 7.128, 8.178], [5.435, 1.147, 6.942], [3.135, 2.264, 6.435], [9.962, 4.317, 7.223], [7.825, 0.055, 11.868], [4.354, 2.448, 8.837], [2.32, 7.533, 7.921], [6.473, 6.124, 6.252], [8.878, 5.3, 6.499], [1.109, 0.936, 5.415], [4.025, 8.67, 9.591], [0.96, 6.769, 8.396], [9.624, 3.639, 8.669], [4.681, 8.892, 7.146], [5.628, 5.337, 7.403], [1.867, 1.861, 9.325], [3.78, 10.468, 5.336], [10.176, 9.112, 12.055], [9.089, 1.987, 12.973], [0.914, 9.984, 9.826], [5.995, 5.65, 20.568], [7.25, 2.148, 22.149], [1.208, 2.313, 18.45], [6.222, 2.138, 18.307], [8.718, 5.652, 20.754], [5.996, 2.149, 20.567], [5.958, 0.399, 22.524], [6.425, 9.143, 15.338], [5.956, 7.405, 22.523], [2.653, 6.164, 17.601], [4.569, 3.969, 13.255], [2.632, 4.129, 14.883], [0.703, 3.901, 22.516], [9.834, 7.4, 21.042], [0.735, 5.826, 14.594], [10.592, 7.35, 18.787], [5.313, 1.327, 16.694], [3.429, 4.178, 17.122], [8.934, 0.422, 17.332], [7.252, 9.147, 22.149], [7.346, 0.431, 18.738], [3.47, 2.151, 20.763], [5.998, 9.145, 20.566], [9.832, 3.9, 21.041], [0.704, 0.4, 22.516], [10.008, 0.279, 18.994], [8.72, 9.149, 20.755], [4.921, 3.871, 18.762], [5.025, 9.006, 16.806], [4.582, 7.403, 21.054], [2.66, 8.851, 17.411], [8.399, 7.398, 22.572], [3.144, 3.9, 22.576], [7.53, 4.139, 18.188], [5.956, 3.903, 22.524], [4.791, 7.532, 18.965], [8.397, 3.9, 22.568], [1.995, 9.149, 22.149], [5.104, 3.804, 15.984], [0.702, 7.4, 22.516], [7.652, 9.368, 16.792], [10.392, 9.714, 16.731], [6.288, 5.714, 18.512], [2.23, 3.958, 19.041], [3.603, 0.273, 17.397], [0.746, 5.644, 20.56], [1.231, 4.197, 16.892], [1.996, 5.648, 22.148], [7.251, 5.65, 22.149], [7.363, 7.343, 18.602], [6.624, 7.26, 14.996], [2.848, 2.188, 17.142], [9.833, 0.401, 21.043], [3.468, 9.153, 20.763], [3.143, 0.401, 22.578], [3.468, 5.652, 20.762], [0.742, 2.148, 20.561], [8.399, 0.399, 22.571], [4.584, 0.401, 21.054], [4.804, 0.364, 18.941], [0.852, 9.216, 18.342], [6.396, 9.067, 18.522], [5.491, 5.646, 14.88], [4.584, 3.903, 21.052], [5.053, 8.348, 12.044], [5.753, 2.194, 14.78], [9.955, 3.945, 18.775], [0.745, 9.146, 20.561], [8.716, 2.149, 20.755], [1.997, 2.15, 22.148], [3.142, 7.4, 22.576], [0.958, 5.524, 18.488], [3.86, 7.488, 17.421], [2.397, 5.674, 13.96], [6.064, 5.915, 12.822], [0.909, 0.846, 12.089], [9.312, 4.354, 16.072], [0.481, 4.215, 15.197], [3.033, 2.888, 13.297], [7.787, 2.209, 16.901], [3.886, 1.63, 14.215], [2.036, 0.444, 18.671], [5.055, 6.112, 16.926]]}, "run_times": ["melt and quench of 2 cells with the learned potential PET-MAD, 64 runs (155 atoms): 1,878 to 4,129 s each on 4 vCPUs (AMD EPYC, Intel Xeon).", "r²SCAN relaxation, 128 runs (155 atoms): 105 to 705 s each on 16 vCPUs (AMD EPYC, Intel Xeon).", "HSE06 single point, 4 runs (155 atoms): 358 to 824 s each on 16 vCPUs (AMD EPYC, Intel Xeon)."]}